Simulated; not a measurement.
{"formula": "K2Si4O9", "space_group": "P-1", "property": "orbital make-up of the electronic states", "method": {"name": "r²SCAN, with Löwdin's projections of the states", "program": "our DFT code", "known_error": "In our tests on 61 crystals, our DFT code and VASP agreed within 0.05 eV on a centre and 1 point on a share nine times in ten, but another choice of orbitals often changes a share by 10 to 60% of itself, and typically moves a centre by 0.1 eV, or by 0.3 for an early metal's d and 0.7 for a metal's p."}, "notes": ["Our DFT code projects the states on free atoms' orbitals, made orthogonal by Löwdin's method, and our own script averages over energy, so counts and shares are approximate.", "A shell's centre is the mean energy of the middle 80% of its filled states, over all its element's atoms, and its marks are the means around their 10% and 90% points. Its count includes its share of the bonds, so a formally empty shell has one too.", "What a shell has below the lowest energy that is counted, as in the 2s bands of N, O and F, is left out, so its count can be short.", "Energies are from the valence-band top, and states are counted down to −12 eV, or −17 for K 3p. A shell may have gaps between its marks, so its centre is a mean and needn't be a level. Weight in a distant band can pull a mark far out, and the centre too.", "The shares of the highest filled and the lowest empty state are means over any states that are degenerate with them. Those within 0.3 eV can differ, since a flatter band nearby can outweigh that state.", "The remaining notes are on the crystal's structure and ground state.", "The gap in r²SCAN is typically 20 to 30% too narrow, by our tests."], "caution": "Some of these results are doubtful; see the notes after them.", "values": {"filled_shells": {"K 3p": {"electrons_per_atom": 6.0, "centre_eV": -11.0, "lower_mark_eV": -11.3, "upper_mark_eV": -10.7}, "Si 3p": {"electrons_per_atom": 0.9, "centre_eV": -5.1, "lower_mark_eV": -7.7, "upper_mark_eV": -1.5}, "O 2p": {"electrons_per_atom": 5.2, "centre_eV": -3.07, "lower_mark_eV": -7.2, "upper_mark_eV": -0.4}}, "shares_within_0.3_eV_of_the_valence_band_top_percent": {"O 2p": 93, "Si 3p": 3, "the rest": 4}, "shares_within_0.3_eV_of_the_conduction_band_bottom_percent": {"Si 3p": 3, "O 2p": 2, "the rest": 95}, "shares_of_the_highest_filled_state_percent": {"O 2p": 94, "Si 3p": 3, "the rest": 3}, "shares_of_the_lowest_empty_state_percent": {"Si 3p": 2, "O 2p": 1, "the rest": 97}}, "structure": {"cell": {"a": 4.936, "b": 8.368, "c": 12.13, "alpha": 70.93, "beta": 89.74, "gamma": 89.05}, "sites": [["K", "2i", 0.2364, 0.4348, 0.1385], ["K", "2i", 0.2576, 0.9127, 0.6524], ["Si", "2i", 0.2048, 0.9418, 0.1459], ["Si", "2i", 0.2098, 0.6991, 0.3993], ["Si", "2i", 0.2842, 0.3174, 0.4462], ["Si", "2i", 0.2945, 0.8302, 0.9373], ["O", "2i", 0.0996, 0.2713, 0.5662], ["O", "2i", 0.1076, 0.9942, 0.86], ["O", "2i", 0.2317, 0.2052, 0.368], ["O", "2i", 0.2425, 0.8074, 0.0761], ["O", "2i", 0.2424, 0.5206, 0.3757], ["O", "2i", 0.2485, 0.6649, 0.9073], ["O", "2i", 0.2858, 0.8495, 0.2812], ["O", "2i", 0.3924, 0.1046, 0.0923], ["O", "2i", 0.4022, 0.7096, 0.5039]], "relaxed_in": "r²SCAN", "starting_structure": "a calculated one from the Materials Project"}, "ground_state": {"method": "r²SCAN", "program": "our DFT code", "energy_above_hull_meV_per_atom": 0, "magnetic_order": "none"}, "notes_on_the_results": {"notes": ["The highest energy at which K 3p holds most of the states is −10.67 eV, and the next band begins 0.85 eV above that.", "The rest of the states lies in shells that aren't named, such as most elements' outer s, or in no orbital, as between the atoms. At the conduction-band bottom it is so large that the named shells are a poor description. Most metals' empty p shells aren't projected on, so their neighbours' counts and shares take in part of that weight."]}, "run_times": {"this_property": ["Our DFT code, r²SCAN single point with density of states (30 atoms, 60 k-points, 385-point k-mesh for the density of states): 79 s on 16 vCPUs (AMD EPYC)."]}}